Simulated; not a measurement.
{"material": "amorphous In₈₀Al₁₃Zn₇ oxide", "nominal_atomic_percent": {"Al": 5.27, "In": 32.45, "O": 59.43, "Zn": 2.84}, "how_its_cells_were_made": "The learned potential PET-MAD-S 1.6 cooled 6 melts of about 101 atoms (starting temperature 2900 to 3400 K) at 71 to 190 K/ps, with its pressure corrected to DFT's, to 45% of their starting temperature, and then to 300 K in a few ps. VASP, in r²SCAN+rVV10 without spin, then relaxed each glass's atoms and volume at 0 K. Springs kept the hot anions from pairing. So fast a quench leaves more disorder than a real glass has, and the composition may really crystallise or unmix.", "cell": "Number 3 of 6. One cell's values scatter about the glass's.", "atoms_in_the_cell": {"Al": 6, "In": 32, "O": 60, "Zn": 3}, "structure": {"method": "A learned potential's quench, last relaxed in r²SCAN+rVV10 by our DFT code.", "cubic_cell_side_angstrom": 10.978, "positions_angstrom": {"Al": [[7.34, 3.26, 1.75], [1.24, 3.98, 9.42], [10.56, 3.45, 0.95], [10.31, 7.01, 2.9], [3.87, 5.39, 8.21], [6.66, 6.35, 6.46]], "In": [[6.66, 4.52, 9.28], [7.34, 9.5, 6.51], [9.38, 9.77, 9.62], [2.05, 5.59, 5.57], [1.68, 8.46, 4.25], [6.67, 7.88, 9.89], [1.8, 2.64, 6.56], [4.18, 8.69, 7.22], [5.96, 1.17, 7.85], [9.79, 4.6, 7.26], [10.06, 7.4, 6.05], [3.49, 6.09, 0.14], [9.75, 10.11, 4.31], [4.08, 2.67, 10.46], [7.17, 6.47, 1.49], [6.22, 0.76, 0.34], [1.48, 7.41, 8.69], [6.46, 9.28, 2.28], [5.12, 3.63, 5.88], [4.67, 5.62, 3.22], [3.69, 9.67, 10.21], [1.44, 10.56, 6.91], [9.86, 6.21, 10.55], [8.63, 2.26, 10.07], [7.34, 1.23, 4.01], [9.57, 1.36, 7.03], [0.92, 0.74, 10.21], [2.62, 3.13, 2.85], [4.15, 0.39, 5.21], [10.48, 2.67, 4.12], [3.45, 0.01, 2.19], [1.01, 8.77, 1.07]], "O": [[10.25, 0.82, 3.19], [7.67, 8.44, 0.73], [8.02, 10.44, 2.95], [2.27, 5.43, 9.3], [5.9, 7.92, 6.07], [6.43, 4.69, 2.28], [6.56, 1.71, 2.13], [5.08, 10.15, 3.7], [3.06, 1.08, 6.94], [8.62, 8.53, 5.19], [0.12, 4.54, 10.63], [0.42, 3.4, 7.98], [0.33, 6.64, 4.37], [2.43, 7.86, 10.67], [5.79, 1.74, 5.34], [6.63, 2.92, 10.82], [2.36, 9.41, 8.4], [5.49, 10.45, 6.8], [8.31, 3.07, 3.44], [3.73, 2.02, 1.38], [10.74, 8.77, 2.99], [6.29, 5.22, 5.15], [5.07, 8.79, 9.06], [2.1, 2.51, 9.83], [0.29, 9.17, 5.78], [2.79, 1.18, 3.8], [9.35, 3.13, 5.89], [0.36, 1.13, 5.92], [1.19, 3.77, 4.95], [5.84, 7.39, 3.04], [8.84, 3.75, 0.93], [8.38, 0.24, 5.66], [8.67, 3.97, 8.88], [2.29, 10.69, 0.32], [3.26, 6.91, 4.43], [8.21, 0.29, 10.93], [7.8, 6.09, 10.35], [0.4, 6.14, 7.09], [7.92, 8.91, 8.47], [8.02, 1.09, 8.37], [5.03, 10.11, 0.92], [10.5, 7.8, 9.35], [3.06, 9.51, 5.59], [5.38, 6.88, 0.28], [0.55, 3.35, 2.37], [4.52, 4.59, 9.78], [10.46, 1.91, 0.08], [10.62, 10.12, 0.27], [3.86, 4.05, 4.28], [10.9, 6.88, 1.24], [10.78, 0.1, 8.49], [4.88, 0.85, 9.67], [3.22, 5.0, 1.81], [3.28, 4.27, 6.94], [8.42, 6.15, 6.71], [3.15, 6.87, 7.4], [2.51, 9.11, 2.5], [5.7, 5.91, 7.91], [8.75, 6.25, 2.98], [5.83, 3.19, 7.79]], "Zn": [[4.72, 8.32, 4.41], [7.82, 4.87, 4.0], [9.43, 0.16, 1.54]]}}, "density": {"method": "The volume that VASP's r²SCAN+rVV10 gave after the learned potential's quench.", "known_error": "It was 4% from the measured density (root mean square) in 45 oxide glasses and dense films.", "g_per_cm3": 6.27}, "thermal_conductivity": {"method": "Calculated by the harmonic theory of Allen and Feldman, in r²SCAN+rVV10 without spin, by our plane-wave PAW DFT code. That relaxed the cell's atoms again at its volume, to 0.003 eV/Å, and found its force constants by perturbation theory, at 500 eV and Γ. They were interpolated to 4×4×4 wavevectors, with the long-ranged forces of the Born charges. A mode's diffusivity sums its couplings to the others by the heat flux, and we gave that sum's delta function a Gaussian's standard deviation of 1 meV, which is four spacings of the lower half of the modes. The modes have Bose–Einstein statistics, and the structure is frozen at every temperature. Anharmonicity, the long free paths of sound waves, any electrons' heat and a film's interfaces are left out.", "known_error": "It usually reads low, and it failed its check on films. For about 55 bulk oxide glasses at room temperature, it gave a median 0.8 of the measured value, and 0.65 to 1.1 for eight in ten. About a quarter of those were measured as diffusivities, which we multiplied by our own heat capacities. For 19 oxide and nitride films the median was 0.8 too, but that range was 0.5 to 1.6, and it predicted the changes between one laboratory's films no better than assuming none. In–Zn and In–Ga–Zn oxides read 0.45 to 0.75, and no oxide of Hf or Zr could be checked. Other temperatures are nearly unchecked, and the cold values can be much lower still, as Si₃N₄'s was at 100 K.", "at_300_k_w_per_m_k": 0.773, "along_x_y_and_z_at_300_k_w_per_m_k": [0.789, 0.76, 0.772], "by_temperature_w_per_m_k": {"100 K": 0.441, "150 K": 0.576, "200 K": 0.668, "250 K": 0.731, "300 K": 0.773, "400 K": 0.824, "500 K": 0.852, "600 K": 0.868}}, "dielectric_response": {"method": "Perturbation theory in r²SCAN+rVV10 by our DFT code, on a shifted 2×2×2 mesh, with the ions' part from the harmonic modes at Γ. One soft mode can dominate that part in a cell.", "known_error": "These weren't themselves checked against measurements. In 356 oxide cells both constants were a median 2% above those of a method in VASP, whose static constant erred by about 25% against measured oxides. That one was 1.6 to 1.8 times too high for five of nine films with much La or Zr, and only 0.4 to 0.6 of the four highest measured constants, those of Nb₂O₅, SrTa₂O₆, LaLuO₃ and a bismuth borate.", "electronic_dielectric_constant": 4.19, "static_dielectric_constant": 17.0, "mean_born_charges_e": {"Al": 2.79, "In": 3.21, "O": -2.1, "Zn": 2.2}}, "notes_on_the_results": {"remarks": ["1 of the 6 melts showed Bragg peaks at first, and ended amorphous only when cooled again, faster."]}, "run_times": ["r²SCAN+rVV10 relaxation, perturbation theory with a field and Allen–Feldman sums in our DFT code (101 atoms): 715 s on 16 vCPUs (AMD EPYC)."]}